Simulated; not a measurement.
{"formula": "ScPdZnGa", "space_group": "F-43m", "property": "Bader charges", "method": {"name": "r²SCAN, with Bader's analysis of the density", "program": "our DFT code", "known_error": "In our tests on over 100 crystals, our DFT code's and VASP's mean charges of an element differed by 0.01 e in the median, and by about 0.3 e at most, in perchlorates, where our DFT code's match a calculation with all the electrons."}, "notes": ["A Bader charge is not an oxidation state: in a salt it's usually smaller, and in an alloy it also counts how the atoms share the space.", "Our own script averages the atoms' charges, and gives any maximum of the density on a bond between two like atoms of a non-metal or metalloid to those atoms.", "Electrons between the atoms, as in an electride, count as an atom's unless the density has a maximum there."], "structure": {"cell": {"a": 6.311}, "sites": [["Sc", "4a", 0, 0, 0], ["Pd", "4b", 0.5, 0.5, 0.5], ["Zn", "4c", 0.25, 0.25, 0.25], ["Ga", "4d", 0.75, 0.75, 0.75]], "relaxed_in": "r²SCAN", "starting_structure": "a calculated one from the Open Quantum Materials Database"}, "values": {"mean_charges_e": {"Sc": 1.46, "Pd": -1.0, "Zn": -0.14, "Ga": -0.32}, "mean_basin_volumes_Å3": {"Sc": 10.8, "Pd": 20.2, "Zn": 14.9, "Ga": 16.9}}, "ground_state": {"method": "r²SCAN", "program": "our DFT code", "energy_above_hull_meV_per_atom": 79, "magnetic_order": "none"}, "run_times": {"this_property": ["Our DFT code, r²SCAN single point with Bader charges (4 atoms, 15×15×15 k-mesh): 11 s on 4 vCPUs (AMD EPYC)."]}}